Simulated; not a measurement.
{"title": "The residual resistivity of Mo2N (fcc metal with ordered N in half of its octahedral holes) with vacancies on sites of N, 12.0 for each 100 of all its sites, which is 36% of its N sites", "composition, at.%": {"Mo": 75.7, "N": 24.3}, "the perfect crystal": "Mo2N (fcc metal with ordered N in half of its octahedral holes), I4_1/amd (141)", "series": ["The residual resistivity of Mo2N (fcc metal with ordered N in half of its octahedral holes) with vacancies on sites of N", "The residual resistivity of Mo2N (fcc metal with ordered N in half of its octahedral holes) with defects, about 12 for each 100 of all the crystal's sites", "The residual resistivity of nitrides with vacancies on sites of N, about 12 for each 100 of all the crystal's sites"], "method": "The Kubo–Greenwood formula, summed by our own script on the levels and velocities of plane-wave PAW DFT in VASP 6.6.1, in r²SCAN, PBEsol and LDA, all on structures that PBEsol relaxed at 520 eV on 2×2×2 k-points. Each method has one self-consistent run on each cell, on 8 other inequivalent k-points, at 400 eV, with a Gaussian smearing of 0.1 eV and the PBE PAW datasets N and Mo. The runs have no spin, and no moments were tried. A periodic cell conducts perfectly by itself, so each one's conductivity, as a mean over directions, was summed with an added scattering rate η of 0.1 to 0.5 eV (a Lorentzian's half width), and fitted to 1/(ρ + aη) + cη. The result is the cells' mean ρ, and the extrapolation is our own. The atoms are at rest, so it leaves out phonons, as well as grain boundaries, surfaces, spin–orbit coupling and localisation beyond the cell.", "structures found by": "Three supercells of different shapes each had 128 Mo and 64 N sites. In each, 23 random N atoms were taken out. Each cell was shaken and relaxed on the learned potential PET-MAD, and PBEsol then relaxed its atoms and its cell. The disorder is frozen in, and wasn't annealed. We didn't calculate whether the crystal would hold so much, or would hold it in this form, so a real film may instead have other defects, clusters or a second phase.", "our tests": "We compared about 680 of our results with about 3 defects for each 100 sites, in PBEsol, with the dilute limit by another method and program, which they needn't match exactly. In hosts with ample carriers, about 530 defects with no spin gave a median of 0.99 times that limit, with four fifths between 0.78 and 1.22 times, and all between 0.3 and 2.5. Another 70 weak scatterers, whose limit is under 5 µΩ·cm, gave 0.8 to 2.3 times, and 34 that were run with spin 0.2 to 1.9. In semimetals and other hosts with few carriers, 46 gave 0.1 to 3.3 times. That leaves out the cases that we call unresolved and ten whose guests lay in another place, and no larger amount was compared. The functionals share these errors, so their spread is no bound on them.", "lab check": "This method narrowly passed its lab check on crystals. r²SCAN (or PBEsol, for three with moments) was off by a factor of 1.32 on average, where our limit for passing is 1.35, against the measured residual resistivities of 21 crystals with 2 to 26% of vacancies or solutes. It gave 0.6 to 1.3 times the measured value, but 3.5 times for one nitride whose perfect crystal is unstable. It put in the right order all ten pairs that differ only in amount, and whose measured values differ by over 20%. None had interstitials or exchanged atoms, and none was of NiAl, TiN, Ru, Mo, Rh or Ir.", "doubts": ["Some of these results are doubtful; see the notes after them."], "results": {"r²SCAN": {"the residual resistivity, in µΩ·cm": 81.5, "the same from each cell alone, µΩ·cm": [82.9, 77.8, 83.7], "the same from η of 0.2 to 0.6 eV, µΩ·cm": 84.3, "the same for the perfect crystal, which should give zero, µΩ·cm": 6.6, "states at the Fermi level, per eV and atom": 0.62, "the perfect crystal's states there": 0.51}, "PBEsol": {"the residual resistivity, in µΩ·cm": 79.2, "the same from each cell alone, µΩ·cm": [80.8, 74.6, 82.2], "the same from η of 0.2 to 0.6 eV, µΩ·cm": 82.0, "the same for the perfect crystal, which should give zero, µΩ·cm": 7.0, "states at the Fermi level, per eV and atom": 0.67, "the perfect crystal's states there": 0.54}, "LDA": {"the residual resistivity, in µΩ·cm": 78.9, "the same from each cell alone, µΩ·cm": [80.6, 74.2, 81.9], "the same from η of 0.2 to 0.6 eV, µΩ·cm": 81.7, "the same for the perfect crystal, which should give zero, µΩ·cm": 7.0, "states at the Fermi level, per eV and atom": 0.67, "the perfect crystal's states there": 0.54}}, "the methods' range, as % of their mean": 3, "the resistivity over the number of defects for each 100 of all the sites, µΩ·cm": {"r²SCAN": 6.8, "PBEsol": 6.6, "LDA": 6.6}, "each element's rough share of the states at the Fermi level within the atoms' spheres, in r²SCAN, %": {"Mo": 98, "N": 2}, "the relaxed cells, in PBEsol": {"density, g/cm³": 9.85, "the perfect crystal's density, g/cm³": 9.58, "swelling over the perfect crystal with as many sites, % by volume (unsure by 0.5 points or more)": -5.1, "the largest principal strain of any cell against the perfect crystal, at equal volumes, % (unsure by up to 2 points)": 3.5, "rms move of the atoms from their sites, Å": 0.11, "shortest and typical distance from an atom of the first element to the nearest of the second, Å": {"N–N": [2.74, 2.81], "N–Mo": [2.03, 2.07], "Mo–Mo": [2.6, 2.69]}}, "the first cell": {"vectors, Å": [[-6.264, -10.457, -3.898], [10.452, -6.276, -3.911], [2.074, -6.24, 11.624]], "atoms, Å": [["N", 2.09, -12.52, -2.05], ["N", 4.08, -16.76, -0.07], ["N", 6.29, -14.6, -3.88], ["N", 6.26, -12.53, -1.95], ["N", 6.2, -18.8, 3.8], ["N", -4.19, -12.54, -0.05], ["N", 6.3, -16.69, -2.01], ["N", -2.12, -10.46, -3.89], ["N", -2.09, -8.34, -1.95], ["N", -2.14, -14.63, 3.83], ["N", -2.1, -12.47, 5.79], ["N", 0.04, -12.59, -0.14], ["N", 2.08, -10.46, -3.92], ["N", 2.07, -8.32, -1.98], ["N", 2.08, -14.66, 3.83], ["N", 2.16, -12.53, 5.77], ["N", 4.16, -10.46, 1.91], ["N", 6.25, -10.43, -3.82], ["N", 6.26, -8.37, -1.94], ["N", 6.27, -14.58, 3.82], ["N", -2.1, -10.42, 3.84], ["N", 0.01, -6.3, 2.0], ["N", -0.02, -12.51, 7.72], ["N", -0.02, -10.31, 9.71], ["N", 2.14, -10.45, 3.86], ["N", 2.08, -8.35, 5.79], ["N", 4.16, -8.39, 0.0], ["N", 4.19, -12.52, 7.75], ["N", 6.27, -8.41, 5.81], ["N", 2.08, -16.69, -2.05], ["N", 8.38, -12.46, 7.76], ["N", 4.16, -18.84, 1.91], ["N", -0.02, -4.15, 0.08], ["N", 0.0, -2.1, 1.98], ["N", 0.01, -8.28, 7.74], ["N", 2.1, -6.27, 3.87], ["N", 2.09, -4.17, 5.76], ["N", -2.05, -12.54, -2.01], ["N", 4.25, -8.35, 7.7], ["N", -2.14, -16.71, 5.79], ["N", 0.04, -14.63, 1.85], ["Mo", 2.13, -14.6, -2.2], ["Mo", 4.21, -14.63, -3.98], ["Mo", 4.12, -14.66, -0.08], ["Mo", 2.13, -14.66, 1.76], ["Mo", 2.08, -18.75, 5.86], ["Mo", 4.1, -18.83, 4.04], ["Mo", 2.13, -12.54, -4.16], ["Mo", 0.02, -12.63, -2.27], ["Mo", 4.13, -16.7, 2.01], ["Mo", 6.22, -16.72, 0.07], ["Mo", 6.28, -16.69, 3.85], ["Mo", 4.2, -16.63, 5.63], ["Mo", 6.25, -14.61, -1.75], ["Mo", -2.04, -8.35, 0.13], ["Mo", -2.08, -8.37, 3.85], ["Mo", 6.23, -14.68, 1.77], ["Mo", 4.22, -12.5, -5.76], ["Mo", -2.13, -12.5, 7.89], ["Mo", 6.27, -12.52, -4.09], ["Mo", 4.17, -12.57, -1.9], ["Mo", -4.18, -12.53, 2.06], ["Mo", -2.07, -12.54, 0.08], ["Mo", -2.08, -12.54, 3.71], ["Mo", 6.23, -18.81, 1.71], ["Mo", -2.05, -10.42, -1.8], ["Mo", 0.0, -10.44, -4.06], ["Mo", 0.02, -10.5, -0.08], ["Mo", -2.03, -10.46, 1.76], ["Mo", -2.11, -14.59, 5.93], ["Mo", -0.01, -14.61, 3.96], ["Mo", 0.0, -14.6, 7.57], ["Mo", -4.21, -8.35, -2.06], ["Mo", 0.0, -12.52, 1.95], ["Mo", 2.13, -12.59, 0.05], ["Mo", 2.09, -12.54, 3.68], ["Mo", 0.01, -12.52, 5.64], ["Mo", 2.09, -10.44, -1.81], ["Mo", 4.19, -10.4, -3.97], ["Mo", 4.14, -10.51, -0.15], ["Mo", 2.04, -10.46, 1.78], ["Mo", 2.09, -14.64, 5.89], ["Mo", 4.18, -14.6, 3.79], ["Mo", 4.23, -14.6, 7.54], ["Mo", 0.01, -8.32, -1.81], ["Mo", 4.16, -12.54, 1.91], ["Mo", 6.23, -12.58, 0.14], ["Mo", 6.3, -12.52, 3.73], ["Mo", 4.27, -12.5, 5.65], ["Mo", 6.31, -10.47, -1.68], ["Mo", 8.33, -10.44, -3.75], ["Mo", 8.36, -10.51, 0.15], ["Mo", 6.24, -10.45, 1.91], ["Mo", 6.29, -14.56, 5.87], ["Mo", 8.36, -14.58, 3.79], ["Mo", 6.26, -8.32, -4.05], ["Mo", 4.17, -8.38, -2.09], ["Mo", 8.34, -12.6, 1.94], ["Mo", -0.04, -6.27, 4.06], ["Mo", 10.44, -12.51, 3.77], ["Mo", 8.38, -12.39, 5.67], ["Mo", -2.11, -10.36, 5.91], ["Mo", 0.0, -10.46, 3.78], ["Mo", 0.01, -10.41, 7.63], ["Mo", 8.32, -16.65, 5.7], ["Mo", -0.03, -8.36, 1.94], ["Mo", 2.05, -8.4, 0.12], ["Mo", 2.1, -8.36, 3.68], ["Mo", -0.05, -8.41, 5.67], ["Mo", -2.1, -6.24, -1.82], ["Mo", 2.1, -12.46, 7.87], ["Mo", -0.06, -6.3, -0.09], ["Mo", 8.34, -12.52, -1.81], ["Mo", 2.1, -10.43, 5.96], ["Mo", 4.26, -10.45, 3.98], ["Mo", 4.19, -10.42, 7.79], ["Mo", 2.1, -10.42, 9.61], ["Mo", 4.21, -8.32, 2.08], ["Mo", 6.28, -8.39, 0.16], ["Mo", 6.35, -8.35, 3.73], ["Mo", 4.21, -8.35, 5.59], ["Mo", 2.09, -6.22, -1.78], ["Mo", 6.27, -12.47, 7.77], ["Mo", 4.15, -6.32, 0.03], ["Mo", 2.1, -6.25, 1.79], ["Mo", 6.33, -10.48, 5.79], ["Mo", 8.36, -10.39, 3.67], ["Mo", 8.32, -10.4, 7.88], ["Mo", 4.11, -4.24, -1.87], ["Mo", 8.35, -8.31, 1.83], ["Mo", 10.42, -8.4, 0.14], ["Mo", 4.11, -18.89, -0.18], ["Mo", 2.08, -18.88, 1.96], ["Mo", 6.2, -6.26, -1.75], ["Mo", 10.43, -12.46, 7.86], ["Mo", 8.41, -6.29, -0.22], ["Mo", 6.29, -6.18, 1.77], ["Mo", 10.38, -10.47, 5.83], ["Mo", -4.25, -14.64, 3.96], ["Mo", 6.22, -20.87, 3.84], ["Mo", 2.13, -14.67, -5.84], ["Mo", -0.1, -4.2, 2.16], ["Mo", 2.03, -4.17, 0.03], ["Mo", 2.16, -4.19, 3.66], ["Mo", 10.47, -10.47, 1.89], ["Mo", 10.41, -14.47, 5.91], ["Mo", 2.1, -8.33, 7.88], ["Mo", -0.06, -2.02, -0.11], ["Mo", 8.35, -8.41, -1.83], ["Mo", 2.1, -6.26, 5.96], ["Mo", 4.2, -6.25, 3.8], ["Mo", 4.18, -6.27, 7.61], ["Mo", 2.05, -6.2, 9.7], ["Mo", 4.2, -4.15, 1.82], ["Mo", 0.01, -14.64, -4.09], ["Mo", -0.01, -14.72, -0.23], ["Mo", -2.06, -14.68, 1.75], ["Mo", 4.12, -8.35, 9.8], ["Mo", 6.35, -8.38, 7.93], ["Mo", -2.1, -12.55, -4.1], ["Mo", -4.16, -12.55, -2.14], ["Mo", 0.0, -16.75, 1.85], ["Mo", 1.98, -16.73, 0.04], ["Mo", 2.05, -16.73, 3.87], ["Mo", 0.0, -16.65, 5.66], ["Mo", 4.2, -16.77, -5.83], ["Mo", -4.24, -10.41, -3.77], ["Mo", -4.18, -10.44, -0.2], ["Mo", 4.18, -16.7, -2.17]]}, "notes_on_the_results": {"doubts": ["Even with no defects, the shaken crystal's atoms ended 0.11 Å (rms) from the sites that another functional gave, so the host is unstable, or its structure depends on the functional. Its own distortion is in these values and in the perfect crystal's.", "Even the perfect crystal changed its shape by 3% as it relaxed, from the one that another functional gave, and so may no longer have the named structure.", "A cell changed its shape by 3%, which a film's surroundings might not allow."]}, "run_times": ["relaxations with the learned potential PET-MAD, and not DFT, 4 runs (169 to 192 atoms): 18 to 38 s each on 4 vCPUs (AMD EPYC, Intel Xeon).", "PBEsol relaxation, in VASP, 4 runs (169 to 192 atoms): 1,771 to 4,614 s each on 32 vCPUs (AMD EPYC, Intel Xeon).", "r²SCAN single point with optical matrix elements, in VASP, 6 runs (169 to 192 atoms): 1,246 to 2,505 s each on 32 vCPUs (AMD EPYC).", "PBEsol single point with optical matrix elements, in VASP, 6 runs (169 to 192 atoms): 1,185 to 1,914 s each on 32 vCPUs (AMD EPYC).", "LDA single point with optical matrix elements, in VASP, 6 runs (169 to 192 atoms): 1,102 to 1,519 s each on 32 vCPUs (AMD EPYC, Intel Xeon)."]}